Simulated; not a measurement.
{"formula": "TiMo5", "space_group": "Cmmm", "property": "optical response and colour of a metal", "method": {"name": "r²SCAN", "program": "dft", "known_error": "In our tests on 21 metals, its reflectance near 633 nm missed the measured one by 4 percentage points in the median, but by 19 to 28 in copper, TiN and AuAl₂, and in an earlier test by 38 in VN."}, "notes": ["The spectrum is that of independent particles, without local fields or spin–orbit coupling. The free electrons' damping isn't calculated, but taken as 0.1 eV. The transitions between bands are smeared by 0.1 eV, and their lifetimes, which would smooth peaks and dips, are left out.", "A reflectance is a flat surface's at normal incidence, and the colour is that of its mirror reflection in daylight. They and ε are means over polarisations. The film is free-standing and has that mean ε, and the sunlight is AM1.5G. The sphere is far smaller than the wavelength, and a value for a range is a mean over photon energy. The dip is the lowest clear local minimum from 390 to 750 nm, and its place is only rough.", "The lowest plasmon is taken as the first energy at which ε₁ rises through zero with an ε₂ under 2, or under 5 if that zero is sharp. The strongest peak of energy loss can lie far higher. Over 8 eV ε₁ often grazes zero, so the plasmon can be many eV wide, and another zero could have counted. Its energy hasn't been tested against measurement."], "caution": "The crystal's structure or ground state is in some doubt; see the notes after the results.", "structure": {"cell": {"a": 4.458, "b": 13.348, "c": 3.146}, "sites": [["Ti", "2a", 0, 0, 0], ["Mo", "2c", 0.5, 0, 0.5], ["Mo", "4i", 0, 0.3344, 0], ["Mo", "4j", 0, 0.1689, 0.5]], "relaxed_in": "r²SCAN", "starting_structure": "a calculated one from the Alexandria database"}, "values": {"unscreened_plasma_energy_of_free_electrons_eV": 7.09, "least_unscreened_plasma_energy_over_polarisations_eV": 7.0, "polarisation_of_plasmon_and_onset": "none, as they are those of the mean ε", "lowest_plasmon_eV": 11.12, "interband_onset_eV": null, "reflectance_percent": {"450 nm": 58, "550 nm": 60, "633 nm": 62, "650 nm": 62}, "permittivity_at_633_nm": {"ε1": -2.8, "ε2": 30}, "dip_in_reflectance": {"wavelength_nm": 400, "reflectance_percent": 54}, "interband_ε2": {"0.5 eV": 69, "0.75 eV": 47, "1 eV": 39, "1.25 eV": 39, "1.5 eV": 32, "2 eV": 29, "3 eV": 22, "5 eV": 18}, "plasmonic_quality_−ε1/ε2_at_633_nm": 0.09, "colour_CIELAB": {"L*": 82, "a*": 0, "b*": 2, "C*": 2}, "sunlight_absorbed_by_an_opaque_piece_percent": 33, "daylight_through_a_10_nm_film_percent": 14, "width_of_hyperbolic_range_eV": 0.0, "absorption_of_a_small_sphere_in_water_um2_per_um3": {"400 to 700 nm": 10, "700 to 1350 nm": 3.7}, "mean_interband_ε2_from_800_to_2500_nm": 43}, "ground_state": {"method": "r²SCAN", "program": "dft", "energy_above_hull_meV_per_atom": 28, "magnetic_order": "none"}, "notes_on_the_results": {"notes": ["The free electrons' plasma energy is 7.09 eV (7.1 along a, 7.0 along b and 7.2 along c). The mean ε₁ first rises through zero at 2.98 eV, but with an ε₂ of 22 that is too damped to count as a plasmon. The lowest zero that is sharp, or has little loss, is the plasmon at 11.12 eV.", "The mean ε₂ of the transitions between bands is already over 1 at 0.3 eV, the lowest energy that is looked at, so no onset is given. A clear window, in which it stays under 1 just above the plasmon, is looked for only where the plasmon lies under 5 eV.", "At 633 nm, depending on the polarisation, it reflects 62% along a, 61% along b and 63% along c, a contrast of 2 points.", "The absorption of a small sphere of it in water has no strong, clear peak between 0.5 and 5 eV, but rises to 23 μm² per μm³ by 5 eV. The sphere's plasmon needs ε₁ near −3.5 and a small ε₂.", "From 2.65 eV to 3.11 eV, ε₁ is negative for one polarisation and positive for another, and that is the widest of several such stretches. But to count as hyperbolic it has to be larger in size than ε₂ in both, and no such range is 0.05 eV wide. Within that stretch it comes nearest at 2.91 eV, where ε is 1.6 + 21i along a, −1.8 + 23i along b and −1.6 + 22i along c.", "The remaining notes are on the crystal's structure and ground state.", "Another structure of this formula, one from OQMD in space group C2/m, lies 25 meV per atom below the crystal."]}, "run_times": {"this_property": ["r²SCAN single point with independent-particle optics (6 atoms, 640 k-points, 160-point k-mesh for the optics, 101 bands, k·p interpolation between the k-points): 96 s on 4 vCPUs (Intel Xeon)."]}}